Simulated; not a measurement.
{"formula": "Ag3RhF6", "space_group": "Fmmm", "property": "band gap", "method": {"name": "HSE06, without phonons or spin–orbit coupling, but for the values that name the coupling", "program": "dft", "known_error": "In our tests on 13 compounds of Ru, Rh or Os without moments, to which it gave under 2.3 eV, HSE06's gap was always wider than the measured one, by 0.35 eV on average."}, "notes": ["HSE06's band edges were sought on its k-mesh, at points where the ground state's bands lie at or near their edges, and where its own levels pointed to a narrower gap. So a place that symmetry doesn't fix is usually taken from those bands, and is only rough.", "Coordinates of k are in the reciprocal axes of the conventional cell."], "structure": {"cell": {"a": 7.036, "b": 8.325, "c": 10.3}, "sites": [["Ag", "4a", 0, 0, 0], ["Ag", "8f", 0.25, 0.25, 0.25], ["Rh", "4b", 0, 0, 0.5], ["F", "8h", 0, 0.2638, 0], ["F", "16n", 0.2004, 0, 0.3657]], "relaxed_in": "r²SCAN", "starting_structure": "a calculated one from the Alexandria database"}, "values": {"band_gap_eV": 2.48, "gap_type": "indirect", "valence_top_at": "near k = (0, 0.45, 1)", "conduction_bottom_at": "Γ", "least_direct_gap_eV": 2.61, "least_direct_gap_at": "Γ", "band_gap_with_spin_orbit_eV": 2.45}, "ground_state": {"method": "r²SCAN", "program": "dft", "energy_above_hull_meV_per_atom": 60, "band_gap_eV": 0.94, "magnetic_order": "none"}, "notes_on_the_results": {"notes": ["The gap with spin–orbit coupling is HSE06's, less the 0.03 eV that the coupling takes from the gap in r²SCAN on this structure.", "The remaining notes are on the crystal's structure and ground state.", "The crystal lies 60 meV per atom above another structure of this formula, one built by analogy with a form of Rb₃RhF₆, in space group P2_1/c."]}, "run_times": {"this_property": ["HSE06 single point with band energies (10 atoms, 5×5×5 k-mesh, bands at 5 k-points): 22 s on 16 vCPUs (AMD EPYC).", "r²SCAN+SOC single point with band energies (10 atoms, 96 k-points, with a search for the band edges over many further k-points): 11 s on 16 vCPUs (AMD EPYC).", "Together these used 8.8 vCPU-minutes.", "Of these, the runs added for a study of the band edges with spin–orbit coupling (methods run: r²SCAN+SOC) used 2.9 vCPU-minutes.", "A calculation may also rest on runs that weren't added for it."]}}